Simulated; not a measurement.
{"formula": "NpZn3As3", "space_group": "R-3", "property": "refractive index and optical absorption", "method": {"name": "r²SCAN by independent particles, moved to HSE06's gap, without excitons, local fields, phonons or spin–orbit coupling", "program": "dft", "known_error": "In our test on PbTe, whose gap spin–orbit coupling nearly closes, this method falsely made it a solar cell of 28% efficiency."}, "notes": ["Spin–orbit coupling, which is left out, splits a partly filled f shell, and may change the gap and this spectrum markedly.", "The onsets share the error of HSE06's gap. We have no test on such magnets, and in our tests on four magnetic dioxides of actinides HSE06 missed the measured gap by 0.3 eV on average.", "Coordinates of k are in the reciprocal axes of the conventional cell.", "The remaining notes are on the crystal's structure and ground state.", "A partly filled 5f shell has several states in r²SCAN, and a calculation can end in one that is up to 0.1 eV per atom above the lowest, with another gap and another ranking of the magnetic orders.", "The ground state's moments on neptunium are the spins alone, without the orbital moments that spin–orbit coupling brings. The real moments on neptunium, and their order, may be quite different, or they may vanish.", "The ground state's two gaps alone don't show whether spin–orbit coupling has inverted the bands.", "With spin–orbit coupling a gap in r²SCAN is usually too narrow, unless the bands are inverted, so it needn't be nearer the real one than the gap without.", "r²SCAN can choose the wrong magnetic order, or give one to a crystal that really has none."], "caution": "Some of these results are doubtful; see the notes after them.", "values": {"refractive_index_at_long_wavelengths": 3.71, "electronic_permittivity": 13.7, "refractive_index_at_589_nm": 3.83, "refractive_index_at_589_nm_by_polarisation": {"across c": 3.78, "along c": 3.93}, "birefringence_at_long_wavelengths": 0.186, "birefringence_at_589_nm": 0.385, "abbe_number": null, "onset_of_direct_absorption_at_1_per_μm_eV": 1.21, "onset_above_band_gap_eV": 0.67, "onset_of_direct_absorption_at_10_per_μm_eV": 1.42, "direct_absorption_at_589_nm_per_μm": 22, "efficiency_of_an_ideal_solar_cell_0.5_μm_thick_by_direct_absorption_percent": 9.6}, "structure": {"cell": {"a": 7.167, "c": 20.678}, "sites": [["Np", "6c", 0, 0, 0.1662], ["Zn", "18f", -0.0029, 0.3324, 0.2889], ["As", "18f", -0.0017, 0.6638, 0.9186]], "relaxed_in": "r²SCAN", "starting_structure": "a guess, made by putting other elements into another crystal's structure, and relaxing or resizing it with learned potentials"}, "ground_state": {"method": "r²SCAN", "program": "dft", "energy_above_hull_meV_per_atom": 0, "magnetic_order": "ferromagnetic", "kind_of_order_is_decided_in_this_method": false}, "notes_on_the_results": {"notes": ["Spin–orbit coupling takes much of r²SCAN's gap, so this spectrum, which lacks it, may be far from the real one.", "Every transition is moved up by 0.49 eV, which makes the least direct gap 1.21 eV, as in HSE06. The band gap in HSE06 is 0.54 eV, and without phonons nothing is absorbed between the two.", "The transition across r²SCAN's least direct gap, at the zone-boundary point k = (0.5, 0, 0.5), is allowed: its Kane energy 2|p|²/m is 1.00 eV, as a mean over polarisations (1.2 across c and 0.60 along c).", "The polarisations' onsets lie close together: their spread, from where one reaches 1 per μm to where all do, is 0.06 eV.", "Up to 8 eV, the mean ε₂, smoothed by 0.1 eV, has peaks of 7.9 at 1.7 eV and 17 at 3.9 eV.", "Light of 589 nm lies above the direct gap, so the index there is the real part of a complex one, which we haven't tested and which can change fast with the wavelength. The mean index rises by 0.0703 from 656 to 486 nm, for an Abbe number of 40.2, which doesn't count, since the crystal absorbs at or near those wavelengths.", "Sunlight (AM1.5G) offers 65.4 mA/cm² above the band gap of 0.54 eV, of which a film 500 nm thick on a mirror, with no reflection at its front, absorbs 39.5 by direct transitions. With only the radiative loss of a perfect absorber with that gap, a film's efficiency would be 9.6%. With so indirect a gap a real film also absorbs with a phonon's help, as silicon does, and could be far more efficient.", "In a magnet one shift for all transitions is crude, and those within an ion's own shell, which colour many such crystals, are missing. Its magnetic order, with its orbitals, has less symmetry than the given structure, and so adds to any difference between polarisations. Domains, or warmth, would average that part out. With Np, spin–orbit coupling could lower the edge by anything from almost nothing to about 1.2 eV, and no value from this spectrum is corrected for that. r²SCAN misplaces the f levels of Np, so the transitions from or to them are unreliable.", "The order of its spins splits polarisations that the given structure makes alike, so the spread of the onsets is unsure, and the birefringence may owe something to that order.", "The remaining notes are on the crystal's structure and ground state.", "The magnetic order is undecided, since an order that lay near or below parallel spins in rougher runs has no final run on this structure.", "A distortion to a lower symmetry strains the crystal by up to 0.4% and shifts atoms by up to 0.04 Å, which is averaged out in the structure that is given.", "In r²SCAN, a gap as narrow as this crystal's is often half the real one, or less."]}, "run_times": {"this_property": ["HSE06 single point with band energies, 2 runs (14 atoms, 3×3×3 k-mesh, bands at 9 k-points, spin-polarised): 24 to 29 min each on 16 vCPUs (Intel Xeon).", "PBEsol+U single point, with its SCF unconverged (14 atoms, 8 k-points, spin-polarised): 2.3 min on 4 vCPUs (Intel Xeon).", "PBEsol+U single point, 2 runs (14 atoms, 8 k-points, spin-polarised): 24 s to 4.4 min each on 4 vCPUs (Intel Xeon).", "PBEsol+U search for the lowest filling of the orbitals (14 atoms, 8 k-points, spin-polarised, light settings): 2.6 min on 4 vCPUs (Intel Xeon).", "r²SCAN single point with independent-particle optics (14 atoms, 168 k-points, 82 empty bands, k·p interpolation between the k-points, spin-polarised): 52 min on 16 vCPUs (Intel Xeon).", "r²SCAN single point with independent-particle optics (14 atoms, 168 k-points, 1 k-point for the optics, 45 empty bands, spin-polarised): 9.5 min on 32 vCPUs (Intel Xeon).", "Together these used 34 vCPU-hours."]}}